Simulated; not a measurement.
{"formula": "MgSc2S4", "space_group": "Pnma", "property": "electric field gradients and quadrupole couplings", "method": {"name": "r²SCAN", "program": "dft", "known_error": "In our tests on 74 crystals, 83 quadrupole couplings of various elements lay typically 10% from the measured ones, and within 25% four times in five, though small ones can be far off."}, "notes": ["The gradients are for atoms at rest. Vzz is the tensor's principal value of largest size. A coupling is the size of eQVzz/h, for the isotope's tabulated quadrupole moment Q (Stone, IAEA, INDC(NDS)-0833, 2021). A site's number counts its element's sites in the structure's order.", "The remaining notes are on the crystal's structure and ground state.", "The gap in r²SCAN is typically 20 to 30% too narrow, by our tests."], "caution": "Some of these results are doubtful; see the notes after them.", "values": {"sites": {"Mg": {"Vzz_1e21_V_per_m2": -0.93, "asymmetry": 0.6, "isotope": "25Mg", "quadrupole_coupling_size_MHz": 4.48, "highest_NQR_line_MHz": 1.27}, "Sc1": {"Vzz_1e21_V_per_m2": -1.65, "asymmetry": 0.32, "Vzz_axis": "towards a neighbouring S", "isotope": "45Sc", "quadrupole_coupling_size_MHz": 8.8, "highest_NQR_line_MHz": 1.87}, "Sc2": {"Vzz_1e21_V_per_m2": -1.31, "asymmetry": 0.31, "Vzz_axis": "at 25° to its shortest bond (to S)", "isotope": "45Sc", "quadrupole_coupling_size_MHz": 6.96, "highest_NQR_line_MHz": 1.48}, "S1": {"Vzz_1e21_V_per_m2": 1.53, "asymmetry": 0.86, "isotope": "33S", "quadrupole_coupling_size_MHz": 2.56, "highest_NQR_line_MHz": 1.43}, "S2": {"Vzz_1e21_V_per_m2": 1.87, "asymmetry": 0.21, "isotope": "33S", "quadrupole_coupling_size_MHz": 3.13, "highest_NQR_line_MHz": 1.58}, "S3": {"Vzz_1e21_V_per_m2": 2.13, "asymmetry": 0.27, "isotope": "33S", "quadrupole_coupling_size_MHz": 3.57, "highest_NQR_line_MHz": 1.8}}}, "structure": {"cell": {"a": 12.757, "b": 7.43, "c": 6.304}, "sites": [["Mg", "4c", 0.0973, 0.25, 0.4222], ["Sc", "4a", 0, 0, 0], ["Sc", "4c", 0.2654, 0.25, 0.9966], ["S", "4c", 0.089, 0.25, 0.7976], ["S", "4c", 0.4249, 0.25, 0.2494], ["S", "8d", 0.1715, 0.5015, 0.2277]], "relaxed_in": "r²SCAN", "starting_structure": "a calculated one from the Alexandria database"}, "ground_state": {"method": "r²SCAN", "program": "dft", "energy_above_hull_meV_per_atom": 65, "magnetic_order": "none"}, "notes_on_the_results": {"notes": ["Where the asymmetry is near 1, Vzz's sign and axis say little.", "The remaining notes are on the crystal's structure and ground state.", "The crystal lies 65 meV per atom above another structure of this formula, a measured one (COD 1536490) in space group Fd-3m."]}, "run_times": {"this_property": ["r²SCAN single point with electric field gradients (28 atoms, 90 k-points): 13 s on 16 vCPUs (Intel Xeon)."]}}